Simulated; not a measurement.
{"formula": "P", "space_group": "R-3m", "property": "one free layer's structure and bands, and the energy to peel it off the crystal", "method": {"name": "r²SCAN+rVV10, with HSE06 for the gap that is marked so", "program": "dft", "known_error": "In our tests its exfoliation energies lay within the wide scatter of measurements for three crystals and 35% under the one measurement for a fourth, the gaps of 11 monolayers were on average a fifth narrower than tunnelling spectra give on a substrate (which itself narrows them), and the ionisation energies of three dichalcogenides were within 0.15 eV of the usual values on a substrate, so that with the narrow gaps their affinities came out 0.4 to 0.6 eV too large, while wide-gap BN's ionisation energy was 1.5 eV too small. Those tests were all without HSE06."}, "notes": ["Energies are for each Å² that the layer has in the crystal.", "The layer's values leave out spin–orbit coupling.", "The layer was relaxed with about 14 Å of vacuum between its images, keeping its symmetry, and wasn't tested for distortions or unstable vibrations. Its cell is converged to about 0.3% by its stress, with any steps made between relaxations in fixed cells.", "The space group and the ground state are the bulk crystal's, as are the sizes of the errors in the later notes, though their warnings about the method hold for the layer too."], "caution": "Some of these results are doubtful; see the notes after them.", "values": {"exfoliation_energy_meV_per_Å2": 12.6, "exfoliation_energy_meV_per_atom": 65, "exfoliation_energy_without_relaxing_the_layer_meV_per_Å2": 31.2, "layer_band_gap_eV": 2.17, "layer_gap_is_direct": false, "layer_least_direct_gap_eV": 2.37, "layer_valence_top_at": "a point 0.5 of the way from Γ to K", "layer_conduction_bottom_at": "a point 0.7 of the way from Γ to M", "layer_band_gap_hse06_eV": 2.7, "layer_ionisation_energy_eV": 6.42, "layer_electron_affinity_eV": 4.26, "layer_magnetic_order": "none", "layer_thickness_between_outermost_nuclei_Å": 1.23, "layer_strain_when_freed_percent": -5.8, "layer_spacing_in_the_crystal_Å": 3.04, "shortest_contact_between_layers_Å": 2.76}, "structure": {"free_layer": {"layer_group_in_its_standard_setting": "p-3m1", "cell": {"a": 3.26, "b": 3.26, "gamma": 120.0}, "columns": ["element", "x", "y", "height_Å"], "atoms": [["P", 0.3333, 0.6667, -0.614], ["P", 0.6667, 0.3333, 0.614]], "relaxed_in": "r²SCAN+rVV10"}, "bulk_crystal": {"cell": {"a": 3.461, "c": 9.13}, "sites": [["P", "6c", 0, 0, 0.2292]], "relaxed_in": "r²SCAN+rVV10", "starting_structure": "a calculated one from the Materials Project"}}, "ground_state": {"method": "r²SCAN+rVV10", "program": "dft", "energy_above_hull_meV_per_atom": 59, "magnetic_order": "none"}, "notes_on_the_results": {"notes": ["Where the edges lie is less sure than the gap, since other valleys may come close.", "In HSE06, by the DFT code, at the same positions and without spin–orbit coupling, the layer's gap is 2.70 eV, indirect by 0.23 eV. The crystal's gap in HSE06 is zero.", "The shortest contact between the crystal's layers is P–P, which may be partly a chemical bond, unlike those in the van der Waals crystals of our tests.", "The remaining notes are on the crystal's structure and ground state.", "The crystal lies 59 meV per atom above another structure of this formula, in space group P2/c."]}, "run_times": {"this_property": ["r²SCAN+rVV10 single point, 8 runs (2 atoms): from 3 s (49 k-points, cell with vacuum) to 14 s (5,632 k-points) on 4 vCPUs, summing to 59 s.", "r²SCAN+rVV10 single point (2 atoms, 5,632 k-points): 9 s on 16 vCPUs (AMD EPYC).", "r²SCAN+rVV10 relaxation in a fixed cell, 5 runs (2 atoms, 256 k-points, cell with vacuum): from 6 s to 10 s (both of those: 3 steps) on 4 vCPUs, summing to 38 s.", "r²SCAN+rVV10 single point with band energies, 3 runs (2 atoms, 49 k-points, cell with vacuum): from 2 s (bands at 43 k-points) to 3 s (bands at 73 k-points) on 4 vCPUs (AMD EPYC), summing to 7 s.", "HSE06 single point with band energies, 2 runs (2 atoms): 21 s (448 k-points, bands at 6 k-points) and 30 s (98 k-points, bands at 5 k-points, cell with vacuum) on 16 vCPUs (AMD EPYC).", "Together these used 23 vCPU-minutes."]}}